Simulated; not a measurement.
{"formula": "Ag4AuZn4", "space_group": "I4/mmm", "property": "orbital make-up of the electronic states", "method": {"name": "r²SCAN, with Löwdin's projections of the states", "program": "our DFT code", "known_error": "In our tests on 61 crystals, our DFT code and VASP agreed within 0.05 eV on a centre and 1 point on a share nine times in ten, but another choice of orbitals often changes a share by 10 to 60% of itself, and typically moves a centre by 0.1 eV, or by 0.3 for an early metal's d and 0.7 for a metal's p."}, "notes": ["Our DFT code projects the states on free atoms' orbitals, made orthogonal by Löwdin's method, and our own script averages over energy, so counts and shares are approximate.", "A shell's centre is the mean energy of the middle 80% of its filled states, over all its element's atoms, and its marks are the means around their 10% and 90% points. Its count includes its share of the bonds, so a formally empty shell has one too.", "In our tests against measurement (in arXiv:1505.05245 and arXiv:2007.11150), r²SCAN put the d states of Zn and Cd 1.6 to 3.2 eV too high.", "Energies are from the Fermi level, and states are counted down to −12 eV, or −17 for Zn 3d. A shell may have gaps between its marks, so its centre is a mean and needn't be a level. Weight in a distant band can pull a mark far out, and the centre too.", "Densities of states are of both spins, and are converged to about 5%, except beside narrow peaks and in dips. Those at the Fermi level are averaged over about 0.1 eV, so beside a steep edge they take in its tail.", "These states are calculated without spin–orbit coupling, which would split Au 5d."], "caution": "Some of these results are doubtful; see the notes after them.", "values": {"filled_shells": {"Ag 4d": {"electrons_per_atom": 9.9, "centre_eV": -5.21, "lower_mark_eV": -6.7, "upper_mark_eV": -3.8}, "Au 5d": {"electrons_per_atom": 9.8, "centre_eV": -4.77, "lower_mark_eV": -6.6, "upper_mark_eV": -3.4}, "Zn 3d": {"electrons_per_atom": 10.0, "centre_eV": -7.78, "lower_mark_eV": -8.2, "upper_mark_eV": -7.1}}, "states_at_the_fermi_level_per_eV_per_atom": 0.26, "mean_states_per_eV_per_atom_in_ranges_from_the_fermi_level": {"−1.5 to 0 eV": 0.27, "−0.3 to 0 eV": 0.26, "0 to 0.3 eV": 0.26, "0 to 1.5 eV": 0.24}, "shares_at_the_fermi_level_percent": {"Ag 4d": 7, "Au 5d": 3, "Zn 3d": 1, "the rest": 90}, "states_at_the_fermi_level_per_eV_per_atom_of_its_element": {"Ag 4d": 0.038, "Au 5d": 0.062, "Zn 3d": 0.005}}, "structure": {"cell": {"a": 8.278, "c": 4.174}, "sites": [["Ag", "8h", 0.3294, 0.3294, 0], ["Au", "2a", 0, 0, 0], ["Zn", "8i", 0.3376, 0, 0]], "relaxed_in": "r²SCAN", "starting_structure": "a calculated one from the Alexandria database"}, "ground_state": {"method": "r²SCAN", "program": "our DFT code", "energy_above_hull_meV_per_atom": 49, "magnetic_order": "none"}, "notes_on_the_results": {"notes": ["Within 1.5 eV of the Fermi level the density of states, per eV and atom and averaged over about 0.1 eV, is highest (0.28) at −0.50 eV. Within 1.5 eV of the Fermi level it is lowest (0.22) at +1.05 eV.", "The rest of the states lies in shells that aren't named, such as most elements' outer s, or in no orbital, as between the atoms. At the Fermi level it is so large that the named shells are a poor description. Most metals' empty p shells aren't projected on, so their neighbours' counts and shares take in part of that weight.", "The remaining notes are on the crystal's structure and ground state.", "Another structure of this formula, one from Alexandria in space group I4/mmm too but with its atoms arranged differently, lies 22 meV per atom below the crystal."]}, "run_times": {"this_property": ["Our DFT code, r²SCAN single point with density of states (9 atoms, 10×10×10 k-mesh, 18×18×18 k-mesh for the density of states): 43 s on 16 vCPUs (Intel Xeon)."]}}